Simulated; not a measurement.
{"formula": "La3Fe2N6", "space_group": "I4/mmm", "property": "magnetic ground state among collinear orders", "method": {"name": "r²SCAN", "program": "dft", "known_error": "On metals of V to Ni other than oxides and halides in our tests, it told rightly whether a magnet has a net moment or is an antiferromagnet in 82 of 96, made strong magnets' net moments 14% too large on average, and gave moments to 13 of 22 that have no magnetic order. Its competing phases and elements may have used any of our builds. Put on one zero, their energies agreed within 0.13 meV per atom in nine of ten, but about one magnetic run in fifty ended in another state."}, "notes": ["The moments are spins alone, and a site's is that within a sphere whose radius is about 0.4 of its atom's shortest bond.", "A label such as N1 counts that element's sites, in the structure's order.", "Plain r²SCAN's moments in the antiferromagnetic metals that we tested were about right where the measured ones are large, but 1 to 2 μB too high where those are about 2 μB or less. Plain r²SCAN also gives moments, small or large, to many metals that have no magnetic order."], "caution": "Some of these results are doubtful; see the notes after them.", "structure": {"cell": {"a": 3.852, "c": 19.948}, "sites": [["La", "2a", 0, 0, 0], ["La", "4e", 0, 0, 0.1786], ["Fe", "4e", 0, 0, 0.3969], ["N", "4e", 0, 0, 0.3058], ["N", "8g", 0, 0.5, 0.0874]], "relaxed_in": "r²SCAN", "starting_structure": "a calculated one from the Open Quantum Materials Database"}, "values": {"magnetic_order": "antiferromagnetic", "kind_of_order_is_decided_in_this_method": true, "net_moment_μB_per_formula_unit": 0.0, "site_moments_μB": {"Fe": [2.33, -2.33], "N1": [0.11, -0.11], "N2": [0.04, -0.04, 0.0]}, "list_of_orders": [{"order": "spins opposed in none of the Fe–Fe pairs at 3.86 Å, all at 4.13 Å and all at 6.45 Å", "energy_meV_per_magnetic_atom": -14.5}, {"order": "spins opposed in none of the Fe–Fe pairs at 3.86 Å, all at 4.13 Å and none at 6.45 Å", "energy_meV_per_magnetic_atom": -13.6}, {"order": "the ground state's order (spins opposed in half of the Fe–Fe pairs at 3.86 Å, none at 4.13 Å and half at 6.45 Å)", "energy_meV_per_magnetic_atom": -12.9}, {"order": "spins opposed in half of the Fe–Fe pairs at 3.86 Å, all at 4.13 Å and half at 6.45 Å", "energy_meV_per_magnetic_atom": -4.5}, {"order": "parallel spins", "energy_meV_per_magnetic_atom": 0}, {"order": "spins opposed in all of the Fe–Fe pairs at 3.86 Å, none at 4.13 Å and half at 6.45 Å", "energy_meV_per_magnetic_atom": 90}]}, "ground_state": {"method": "r²SCAN", "program": "dft", "energy_above_hull_meV_per_atom": 109}, "notes_on_the_results": {"notes": ["By their coarse meshes of k-points, the list's energies can be several meV off.", "Spins are opposed in half of the Fe–Fe pairs at 3.85 Å and in none at 4.11 Å. The pairs that N bridges at over 140° are Fe–N–Fe at 3.85 Å (162°), half opposed.", "This is the lowest state found from 14 collinear starts. The list's distances and energies, per Fe, are from rougher runs with fewer k-points, on the structure relaxed from parallel spins. With the two compared states relaxed and with the full k-points, this state lies 24 meV per Fe below parallel spins. The order that is lowest in the list has no final run to set against this one, so the pattern of the opposed spins is in doubt. The list leaves out further states, from −1.3 up.", "In its magnetic order, a distortion strains the crystal by up to 0.8% and shifts atoms by up to 0.02 Å, which is averaged out in the structure that is given. Before that averaging, Fe has 5 N (1 at 1.82, 2 at 1.94 and 2 at 1.96 Å)."]}}